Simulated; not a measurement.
{"material": "amorphous Zr₅₁Ti₃₉Hf₁₀ oxide", "nominal_atomic_percent": {"Hf": 3.33, "O": 66.67, "Ti": 13.0, "Zr": 17.0}, "how_its_cells_were_made": "The learned potential PET-MAD-S 1.6 cooled 6 melts of about 100 atoms (starting temperature 3600 to 4000 K) at 78 to 88 K/ps, with its pressure corrected to DFT's, to 45% of their starting temperature, and then to 300 K in a few ps. VASP, in r²SCAN+rVV10 without spin, then relaxed each glass's atoms and volume at 0 K. Springs kept the hot anions from pairing. So fast a quench leaves more disorder than a real glass has, and the composition may really crystallise or unmix.", "cell": "Number 4 of 6. One cell's values scatter about the glass's.", "atoms_in_the_cell": {"Hf": 3, "O": 66, "Ti": 13, "Zr": 17}, "structure": {"method": "A learned potential's quench, last relaxed in r²SCAN+rVV10 by our DFT code.", "cubic_cell_side_angstrom": 10.553, "positions_angstrom": {"Hf": [[7.78, 9.95, 4.06], [7.25, 0.77, 7.45], [8.23, 3.38, 2.65]], "O": [[3.13, 6.7, 1.47], [3.92, 0.46, 6.74], [3.65, 9.17, 1.82], [0.5, 9.48, 0.12], [0.79, 8.28, 5.57], [3.48, 3.93, 1.04], [1.35, 4.6, 1.67], [0.22, 3.5, 6.28], [9.34, 6.27, 5.61], [6.63, 0.27, 5.56], [8.08, 8.8, 10.32], [4.81, 2.97, 9.48], [8.16, 1.59, 3.73], [5.74, 9.5, 3.53], [8.73, 9.35, 2.3], [10.01, 6.92, 0.91], [5.88, 2.39, 7.06], [9.63, 10.26, 5.04], [6.0, 10.42, 0.98], [1.41, 6.58, 9.95], [7.77, 4.2, 4.63], [4.84, 1.45, 4.3], [2.09, 3.75, 9.58], [8.04, 8.25, 5.01], [6.09, 10.52, 8.95], [1.23, 1.12, 5.46], [8.87, 10.1, 7.63], [6.35, 6.1, 5.67], [9.99, 4.55, 9.06], [9.79, 3.56, 1.3], [7.65, 2.04, 9.0], [1.47, 10.51, 8.01], [8.51, 5.51, 2.59], [8.36, 2.07, 6.29], [3.56, 0.76, 9.7], [6.83, 7.12, 3.14], [0.4, 6.33, 3.53], [3.0, 8.64, 9.55], [6.26, 5.19, 8.34], [10.53, 8.21, 8.34], [2.74, 3.09, 7.17], [7.5, 2.61, 0.87], [3.34, 8.59, 7.06], [4.21, 7.6, 4.61], [0.04, 2.07, 8.67], [1.21, 5.68, 7.38], [9.56, 0.85, 0.19], [8.3, 7.13, 7.78], [3.1, 10.28, 4.22], [2.45, 2.67, 3.56], [0.98, 9.17, 2.48], [10.28, 3.58, 3.74], [3.91, 5.79, 9.55], [6.23, 3.18, 3.06], [4.69, 3.82, 5.48], [4.06, 5.92, 7.02], [2.48, 5.31, 4.88], [6.07, 8.64, 6.73], [0.12, 1.05, 2.93], [5.96, 7.65, 0.87], [7.88, 6.15, 10.3], [1.73, 1.77, 0.98], [5.8, 7.64, 9.0], [5.91, 4.92, 0.93], [4.61, 1.96, 1.37], [4.68, 5.48, 3.25]], "Ti": [[0.94, 3.62, 8.03], [3.15, 10.15, 8.28], [4.17, 5.67, 5.12], [7.78, 6.09, 4.55], [5.97, 5.99, 9.96], [6.36, 9.1, 10.16], [1.12, 2.79, 2.4], [2.57, 5.33, 0.27], [10.38, 5.52, 2.13], [10.2, 10.33, 1.62], [6.54, 7.01, 7.33], [4.96, 4.04, 2.12], [3.1, 2.37, 10.47]], "Zr": [[6.49, 2.55, 5.09], [2.08, 8.34, 0.81], [4.68, 9.46, 5.57], [10.34, 10.39, 9.01], [4.8, 7.51, 2.66], [1.12, 9.83, 4.39], [4.66, 3.91, 7.69], [9.92, 1.94, 5.08], [9.53, 8.38, 6.42], [0.55, 5.32, 5.36], [3.12, 1.95, 5.42], [4.51, 0.31, 2.57], [9.75, 6.58, 9.32], [2.7, 6.99, 8.16], [6.07, 1.61, 10.37], [7.99, 7.37, 1.47], [9.18, 2.83, 10.05]]}}, "density": {"method": "The volume that VASP's r²SCAN+rVV10 gave after the learned potential's quench.", "known_error": "It was 4% from the measured density (root mean square) in 45 oxide glasses and dense films.", "g_per_cm3": 5.32}, "thermal_conductivity": {"method": "Calculated by the harmonic theory of Allen and Feldman, in r²SCAN+rVV10 without spin, by our plane-wave PAW DFT code. That relaxed the cell's atoms again at its volume, to 0.003 eV/Å, and found its force constants by perturbation theory, at 500 eV and Γ. They were interpolated to 4×4×4 wavevectors, with the long-ranged forces of the Born charges. A mode's diffusivity sums its couplings to the others by the heat flux, and we gave that sum's delta function a Gaussian's standard deviation of 1.2 meV, which is four spacings of the lower half of the modes. The modes have Bose–Einstein statistics, and the structure is frozen at every temperature. Anharmonicity, the long free paths of sound waves, any electrons' heat and a film's interfaces are left out.", "known_error": "It usually reads low, and it failed its check on films. For about 55 bulk oxide glasses at room temperature, it gave a median 0.8 of the measured value, and 0.65 to 1.1 for eight in ten. About a quarter of those were measured as diffusivities, which we multiplied by our own heat capacities. For 19 oxide and nitride films the median was 0.8 too, but that range was 0.5 to 1.6, and it predicted the changes between one laboratory's films no better than assuming none. In–Zn and In–Ga–Zn oxides read 0.45 to 0.75, and no oxide of Hf or Zr could be checked. Other temperatures are nearly unchecked, and the cold values can be much lower still, as Si₃N₄'s was at 100 K.", "at_300_k_w_per_m_k": 1.09, "along_x_y_and_z_at_300_k_w_per_m_k": [1.01, 1.05, 1.2], "by_temperature_w_per_m_k": {"100 K": 0.5, "150 K": 0.727, "200 K": 0.89, "250 K": 1.0, "300 K": 1.09, "400 K": 1.19, "500 K": 1.25, "600 K": 1.28}}, "dielectric_response": {"method": "Perturbation theory in r²SCAN+rVV10 by our DFT code, on a shifted 2×2×2 mesh, with the ions' part from the harmonic modes at Γ. One soft mode can dominate that part in a cell.", "known_error": "These weren't themselves checked against measurements. In 356 oxide cells both constants were a median 2% above those of a method in VASP, whose static constant erred by about 25% against measured oxides. That one was 1.6 to 1.8 times too high for five of nine films with much La or Zr, and only 0.4 to 0.6 of the four highest measured constants, those of Nb₂O₅, SrTa₂O₆, LaLuO₃ and a bismuth borate.", "electronic_dielectric_constant": 5.05, "static_dielectric_constant": 28.7, "mean_born_charges_e": {"Hf": 5.44, "O": -2.63, "Ti": 5.12, "Zr": 5.35}}, "run_times": ["r²SCAN+rVV10 relaxation, perturbation theory with a field and Allen–Feldman sums in our DFT code (99 atoms): 674 s on 16 vCPUs (AMD EPYC)."]}